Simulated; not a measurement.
{"series": "The (30-34)[1-210] symmetric tilt boundary in hcp crystals", "what_changes": "the crystal", "about": "These values are gathered from the members' own records, and the series may have further members that aren't given here. A pair of members is compared in the methods that have both. The methods disagree on it if two put it in opposite orders, each by more than any stated margin, and it's otherwise too close to tell if one is within that margin. Signs are counted likewise. A percentage is null where the mean size is within the margin. Agreement between methods doesn't show that they're right.", "quantities": [{"quantity": "the boundary's energy, in J/m²", "methods_and_checks": [{"for": ["Co"], "about": "DFT at 0 K in the DFT code, on the lowest form that a search with potentials found, but for any that was set aside. The parted faces keep the boundary's repeat, with no larger reconstruction, and may keep part of the boundary. This sort missed its lab check, of clean boundaries in metals. The median of three of our higher-energy boundaries stood for a polycrystal. The energies were measured hot, and ours are at 0 K. Works of separation are unchecked."}, {"for": ["Hf", "Os", "Re", "Ru", "Ti", "Zr"], "about": "DFT at 0 K in the DFT code, on the lowest form that a search with potentials found, but for any that was set aside. r²SCAN relaxed it, and PBEsol and RPBE are single points, scaled to their own bulk volumes. The parted faces keep the boundary's repeat, with no larger reconstruction, and may keep part of the boundary. This sort missed its lab check, of clean boundaries in metals. The median of three of our higher-energy boundaries stood for a polycrystal. The energies were measured hot, and ours are at 0 K. Works of separation are unchecked."}], "members": [{"member": "Co"}, {"member": "Hf", "r²SCAN": 0.798, "PBEsol": 0.734, "RPBE": 0.728}, {"member": "Os", "r²SCAN": 2.335, "PBEsol": 2.426, "RPBE": 2.15}, {"member": "Re", "note": "With all its atoms free, the cleaved cell's thin grains or its second boundary changed, and r²SCAN's work of separation was 5.27 J/m². So the half of it around that boundary was held, which can leave the work a few per cent high. The grains are distorted even in their middles (an atom's neighbours lie up to 0.23 Å from their places), so the two boundaries interact. ", "r²SCAN": 1.47, "PBEsol": 1.558, "RPBE": 1.402}, {"member": "Ru", "r²SCAN": 1.779, "PBEsol": 1.9, "RPBE": 1.63}, {"member": "Ti", "note": "In our r²SCAN single points the ω phase lies about 15 meV an atom below hcp, so an ω-like core would be favoured.", "r²SCAN": 0.67, "PBEsol": 0.62, "RPBE": 0.62}, {"member": "Zr", "note": "In our r²SCAN single points the ω phase lies about 15 meV an atom below hcp, so an ω-like core would be favoured. The grains are distorted even in their middles (an atom's neighbours lie up to 0.14 Å from their places), so the two boundaries interact. ", "r²SCAN": 0.566, "PBEsol": 0.501, "RPBE": 0.521}]}, {"quantity": "the work of separation, in J/m²", "methods_and_checks": [{"for": ["Co"], "about": "DFT at 0 K in the DFT code, on the lowest form that a search with potentials found, but for any that was set aside. The parted faces keep the boundary's repeat, with no larger reconstruction, and may keep part of the boundary. This sort missed its lab check, of clean boundaries in metals. The median of three of our higher-energy boundaries stood for a polycrystal. The energies were measured hot, and ours are at 0 K. Works of separation are unchecked."}, {"for": ["Hf", "Os", "Re", "Ru", "Ti", "Zr"], "about": "DFT at 0 K in the DFT code, on the lowest form that a search with potentials found, but for any that was set aside. r²SCAN relaxed it, and PBEsol and RPBE are single points, scaled to their own bulk volumes. The parted faces keep the boundary's repeat, with no larger reconstruction, and may keep part of the boundary. This sort missed its lab check, of clean boundaries in metals. The median of three of our higher-energy boundaries stood for a polycrystal. The energies were measured hot, and ours are at 0 K. Works of separation are unchecked."}], "members": [{"member": "Co"}, {"member": "Hf", "r²SCAN": 3.31, "PBEsol": 3.39, "RPBE": 2.81}, {"member": "Os", "r²SCAN": 5.48, "PBEsol": 5.75, "RPBE": 4.66}, {"member": "Re", "note": "With all its atoms free, the cleaved cell's thin grains or its second boundary changed, and r²SCAN's work of separation was 5.27 J/m². So the half of it around that boundary was held, which can leave the work a few per cent high. The grains are distorted even in their middles (an atom's neighbours lie up to 0.23 Å from their places), so the two boundaries interact. ", "r²SCAN": 5.88, "PBEsol": 6.22, "RPBE": 5.15}, {"member": "Ru", "r²SCAN": 4.83, "PBEsol": 5.14, "RPBE": 4.01}, {"member": "Ti", "note": "In our r²SCAN single points the ω phase lies about 15 meV an atom below hcp, so an ω-like core would be favoured.", "r²SCAN": 3.25, "PBEsol": 3.67, "RPBE": 2.94}, {"member": "Zr", "note": "In our r²SCAN single points the ω phase lies about 15 meV an atom below hcp, so an ω-like core would be favoured. The grains are distorted even in their middles (an atom's neighbours lie up to 0.14 Å from their places), so the two boundaries interact. ", "r²SCAN": 2.92, "PBEsol": 3.09, "RPBE": 2.53}]}, {"quantity": "the excess volume, in Å³/Å²", "methods_and_checks": [{"for": ["Co"], "about": "DFT at 0 K in the DFT code, on the lowest form that a search with potentials found, but for any that was set aside. The parted faces keep the boundary's repeat, with no larger reconstruction, and may keep part of the boundary. This sort missed its lab check, of clean boundaries in metals. The median of three of our higher-energy boundaries stood for a polycrystal. The energies were measured hot, and ours are at 0 K. Works of separation are unchecked."}, {"for": ["Hf", "Os", "Re", "Ru", "Ti", "Zr"], "about": "DFT at 0 K in the DFT code, on the lowest form that a search with potentials found, but for any that was set aside. r²SCAN relaxed it, and PBEsol and RPBE are single points, scaled to their own bulk volumes. The parted faces keep the boundary's repeat, with no larger reconstruction, and may keep part of the boundary. This sort missed its lab check, of clean boundaries in metals. The median of three of our higher-energy boundaries stood for a polycrystal. The energies were measured hot, and ours are at 0 K. Works of separation are unchecked."}], "members": [{"member": "Co"}, {"member": "Hf", "r²SCAN": 0.09}, {"member": "Os", "r²SCAN": 0.27}, {"member": "Re", "note": "With all its atoms free, the cleaved cell's thin grains or its second boundary changed, and r²SCAN's work of separation was 5.27 J/m². So the half of it around that boundary was held, which can leave the work a few per cent high. The grains are distorted even in their middles (an atom's neighbours lie up to 0.23 Å from their places), so the two boundaries interact. ", "r²SCAN": 0.07}, {"member": "Ru", "r²SCAN": 0.25}, {"member": "Ti", "note": "In our r²SCAN single points the ω phase lies about 15 meV an atom below hcp, so an ω-like core would be favoured.", "r²SCAN": 0.06}, {"member": "Zr", "note": "In our r²SCAN single points the ω phase lies about 15 meV an atom below hcp, so an ω-like core would be favoured. The grains are distorted even in their middles (an atom's neighbours lie up to 0.14 Å from their places), so the two boundaries interact. ", "r²SCAN": 0.06}]}]}